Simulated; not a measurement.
{"formula": "ZrAuIn", "space_group": "F-43m", "property": "point defect", "of": {"defect": "Sn on In's site"}, "method": {"name": "HSE06 supercell at one k-point, with the atoms held where r²SCAN left them after a search in PBEsol, and corrected for its size", "program": "VASP 6.6.1, with our DFT code for the band gap and the permittivities, and pydefect 0.10.1 for the correction"}, "notes": ["Charges from +1 to −1 were calculated, in a supercell of 48 atoms whose images lie 11.2 Å apart. There, at one mean-value k-point, away from Γ, VASP relaxed ten defect structures with PBEsol, and then, with r²SCAN, the best at each charge that the defect held. A relaxation stops, often at its first step in the second functional, once it is predicted to gain under 4 meV more in the first or 8 meV in the second, and that gain is counted. One that runs out of steps may have up to 50 meV left. The size correction (after Kumagai and Oba) uses a static permittivity of 24.", "Only the nearest neighbours are listed, so longer bonds may be left out.", "A shallow level's depth isn't the hybrid's own, since the model takes its mass and permittivity from the study in r²SCAN.", "The remaining notes are on the crystal's structure and ground state.", "In an intermetallic compound, boride, carbide or silicide of a transition metal, the gap in r²SCAN can be too wide as well as too narrow.", "With spin–orbit coupling a gap in r²SCAN is usually too narrow, so it needn't be nearer the real one than the gap without."], "caution": "Some of these results are doubtful; see the notes after them.", "values": {"host_band_gap_eV": 0.68, "stable_charges": [1, 0], "transition_levels": [{"charges": "+1/0", "above_valence_band_eV": 0.68, "below_conduction_band_eV": 0.0, "kind": "shallow donor"}]}, "structure": {"cell": {"a": 6.467}, "sites": [["Zr", "4a", 0, 0, 0], ["Au", "4c", 0.25, 0.25, 0.25], ["In", "4b", 0.5, 0.5, 0.5]], "relaxed_in": "r²SCAN", "starting_structure": "a calculated one from the Materials Project"}, "ground_state": {"method": "r²SCAN", "program": "our DFT code", "energy_above_hull_meV_per_atom": 0, "magnetic_order": "none"}, "notes_on_the_results": {"notes": ["VASP then ran HSE06 on two of the defect's structures and on the perfect cell, with the atoms held. Those are the states that were stable in r²SCAN or might become so, and the hybrid hasn't tested any other charge. The valence-band top is the perfect cell's highest level, moved by r²SCAN's step from its k-point to the true top, and the gap of 0.7 eV is HSE06's by our DFT code. These values leave out spin–orbit coupling, which narrows the ground state's gap by 0.12 eV.", "As the Fermi level rises through the gap, the defect's charge goes from +1 to 0. (+1/0) is shallow: no deeper state of its electron was found, and a hydrogen-like model with a calculated band mass of 0.4 free-electron masses binds it by under 0.01 eV. No negative state was found to be stable in the gap.", "Counting from the valence-band top, the study from r²SCAN's energies, in the same gap, has (+1/0) shallow, under 0.01 eV from the conduction-band bottom by a hydrogen-like model.", "At a charge of +1, it has 4 Au at 2.79 Å and 6 Zr at 3.26 Å, where In had 4 Au at 2.80 Å and 6 Zr at 3.23 Å.", "In HSE06 some of the charge is in a band at a charge of 0, so that state is left out.", "At a charge of −1 the extra electrons spread widely from each of the search's usual starting structures that settled in PBEsol, whose conduction band lies too low. So four distorted starting structures were relaxed again at a k-point where that band lies 0.55 eV higher. None gave a settled structure with those electrons localised in the gap. A DX centre isn't ruled out.", "These further numbers aren't settled. A state at a charge of 0 isn't counted, since some of the charge is in a band. If it is counted, then by HSE06's own states, at +1 and 0, (+1/0) lies 0.06 eV below the conduction-band bottom. The energy of so spread an electron depends on the cell. At its one k-point, the perfect crystal's lowest empty level lies 0.16 eV above the conduction-band bottom, and the electron gains up to 0.12 eV by exchange with itself."], "on_the_method": {"known_error": "Twenty donors' levels were 0.13 eV from measured ones on average, but the eight deeper than 0.1 eV were 0.3 off and the worst 1.2."}}, "run_times": {"this_property": ["Our DFT code, r²SCAN single point (3 atoms, 5×5×5 k-mesh): 4 s on 4 vCPUs (AMD EPYC).", "Our DFT code, HSE06 single point with band energies (3 atoms, 6×6×6 k-mesh, bands at 1 k-point): 14 s on 16 vCPUs (AMD EPYC).", "Our DFT code, r²SCAN single point with band energies (3 atoms, 7×7×7 k-mesh, bands at 4 k-points): 5 s on 4 vCPUs (AMD EPYC).", "Our DFT code, r²SCAN DFPT Γ-point phonons, permittivity and Born charges with their ground state (3 atoms, 8×8×8 k-mesh, further k-points of its own for the field's response): 15 s on 4 vCPUs (Intel Xeon 6975P-C).", "pydefect, finite-size charge corrections, 10 runs: 2 s each on 4 vCPUs, summing to 20 s.", "Its runs, timed or not, include those on the perfect crystal, and the semilocal search for the defect's structures."]}}